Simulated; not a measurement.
{"formula": "BaSi2", "space_group": "Pnma", "property": "point defect", "of": {"defect": "As on Si's site", "site": ["Si", "4c", 0.1981, 0.25, 0.4668]}, "method": {"name": "r²SCAN supercell at one k-point, searched from several starting structures in PBEsol, corrected for its size, and set against HSE06's band edges", "program": "VASP 6.6.1, with our DFT code for the band edges and the permittivity, and pydefect 0.10.1 for the correction", "known_error": "Twenty donors' levels were 0.15 eV from measured ones on average, but the seven deeper than 0.1 eV were 0.4 off and the worst 1.4; formation energies were 0.5 eV off for Schottky and Frenkel pairs, nearly all in halides, and a like calculation of neutral oxygen vacancies was 0.8 eV off."}, "notes": ["Only the nearest neighbours are listed, so longer bonds may be left out."], "caution": "Some of these results are doubtful; see the notes after them.", "values": {"host_band_gap_eV": 1.28, "stable_charges": null, "transition_levels": [{"charges": "+1/0", "above_valence_band_eV": null, "below_conduction_band_eV": null}], "formation_energy_with_fermi_level_at_valence_band_top_eV": {"+1": 0.1, "0": null}, "formation_energy_with_fermi_level_in_mid_gap_eV": 0.74, "growth_for_these_energies": {"favours_the_defect": "most", "chemical_potentials_from_elements_at_0_K_eV": {"As": -1.43, "Si": 0.0}, "in_equilibrium_with": ["elemental Si", "solid Ba₂SiAs₂ (structure by analogy)"]}}, "structure": {"cell": {"a": 9.019, "b": 6.762, "c": 11.604}, "sites": [["Ba", "4c", 0.0142, 0.25, 0.1922], ["Ba", "4c", 0.3418, 0.25, 0.9047], ["Si", "4c", 0.1981, 0.25, 0.4668], ["Si", "4c", 0.4141, 0.25, 0.5897], ["Si", "8d", 0.1948, 0.0733, 0.6446]], "relaxed_in": "r²SCAN", "starting_structure": "a measured one from the Crystallography Open Database"}, "ground_state": {"method": "r²SCAN", "program": "our DFT code", "energy_above_hull_meV_per_atom": 0, "magnetic_order": "none"}, "notes_on_the_results": {"notes": ["Charges from +1 to −1 were calculated, in a supercell of 48 atoms whose images lie 11.3 Å apart. There, at one mean-value k-point, away from Γ, VASP relaxed 13 defect structures with PBEsol, and then, with r²SCAN, the best at each charge that the defect held. A relaxation stops, often at its first step in the second functional, once it is predicted to gain under 4 meV more in the first or 8 meV in the second, and that gain is counted. One that runs out of steps may have up to 50 meV left. The size correction (after Kumagai and Oba) uses a static permittivity of 16.7 to 17.9 by axis. Of three sites it is on the one that is lowest at a charge of +1, by 0.01 and 0.05 eV in PBEsol. Its other charges were started only there, and on another site its levels may differ.", "Aligned by the mean electrostatic potential, HSE06's valence-band top lies 0.19 eV below r²SCAN's, and its conduction-band bottom 0.08 eV above r²SCAN's, whose gap is 1.01 eV with the supercell's settings. Unless it is said below, a deep level stays put while those edges move, so its depth changes by that edge's shift.", "The level (+1/0) isn't settled: at a charge of 0, the search for a trapped electron found only one that is spread over many atoms, whose depth this method can't give. Whatever that state's energy, the charges +1 and −1 cross 1.26 eV above the valence-band top and 0.02 eV below the conduction-band bottom, so the donor level is at least that deep.", "At a charge of +1, it has 3 Si at 2.42 to 2.49 Å, where Si had 3 Si at 2.38 to 2.42 Å. At a charge of −1, it has 2 Si at 2.44 to 2.49 Å, where Si had 3 Si at 2.38 to 2.42 Å (of which 1 Si is now 3.12 Å away), and lies 0.4 Å off the site.", "These further numbers aren't settled. A state at a charge of 0 isn't counted, since a carrier might trap itself more deeply. If it is counted, then by r²SCAN's own states, at +1, 0 and −1, (+1/0) lies 0.04 eV below the conduction-band bottom, and (0/−1) lies 0.01 eV below the conduction-band bottom. A carrier in a wide orbital is counted from its band edge there, and moves with it from r²SCAN to HSE06. The energy of so spread an electron depends on the cell. At its one k-point, the perfect crystal's lowest empty level lies 0.18 eV above the conduction-band bottom.", "Whether a charge more negative than 0 is stable isn't known, since that turns on an energy that this method can't give.", "These numbers aren't settled, and are only for information. The charges that came out stable are +1 and −1. With the Fermi level at the valence-band top, the formation energy came out at 1.36 eV or less at a charge of 0 and 2.62 eV at −1. A bound isn't a run's energy, but that of the next charge with a weakly bound carrier added. Counted from the valence-band top, the runs put the level (+1/−1) at 1.26 eV.", "The remaining notes are on the crystal's structure and ground state.", "The crystal's relaxation moved far from the starting structure.", "At its size, the gap in r²SCAN is typically 20 to 40% too narrow, by our tests, and can be under half the real one."]}, "run_times": {"this_property": ["Our DFT code, r²SCAN single point (24 atoms, 18 k-points): 18 s on 4 vCPUs (AMD EPYC).", "Our DFT code, HSE06 single point with band energies (24 atoms, 18 k-points, bands at 2 k-points): 2.4 min on 32 vCPUs (AMD EPYC).", "Our DFT code, r²SCAN single point with band energies (24 atoms, 32 k-points, bands at 4 k-points): 31 s on 4 vCPUs (AMD EPYC).", "Our DFT code, r²SCAN DFPT Γ-point phonons, permittivity and Born charges with their ground state (24 atoms, 36 k-points, further k-points of its own for the field's response): 2.4 min on 16 vCPUs (AMD EPYC).", "pydefect, finite-size charge corrections, 15 runs: 1 to 3 s each on 4 vCPUs (AMD EPYC), summing to 32 s.", "Its runs, timed or not, include those on the perfect crystal, and any on an element, but not those behind its hull of competing phases."]}}